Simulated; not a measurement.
{"formula": "Ti4GaSiC2", "space_group": "P-6m2", "property": "Bader charges", "method": {"name": "r²SCAN, with Bader's analysis of the density", "program": "our DFT code", "known_error": "In our tests on over 100 crystals, our DFT code's and VASP's mean charges of an element differed by 0.01 e in the median, and by about 0.3 e at most, in perchlorates, where our DFT code's match a calculation with all the electrons."}, "notes": ["A Bader charge is not an oxidation state: in a salt it's usually smaller, and in an alloy it also counts how the atoms share the space.", "Our own script averages the atoms' charges, and gives any maximum of the density on a bond between two like atoms of a non-metal or metalloid to those atoms.", "Electrons between the atoms, as in an electride, count as an atom's unless the density has a maximum there."], "structure": {"cell": {"a": 3.06, "c": 13.047}, "sites": [["Ti", "2g", 0, 0, 0.3449], ["Ti", "2h", "1/3", "2/3", 0.1675], ["Ga", "1a", 0, 0, 0], ["Si", "1d", "1/3", "2/3", 0.5], ["C", "2i", "2/3", "1/3", 0.2544]], "relaxed_in": "r²SCAN", "starting_structure": "a calculated one from the Open Quantum Materials Database"}, "values": {"mean_charges_e": {"Ti": 1.53, "Ga": -0.96, "Si": -1.07, "C": -2.03}, "mean_basin_volumes_Å3": {"Ti": 9.4, "Ga": 21.8, "Si": 20.8, "C": 12.9}}, "ground_state": {"method": "r²SCAN", "program": "our DFT code", "energy_above_hull_meV_per_atom": 35, "magnetic_order": "none"}, "run_times": {"this_property": ["Our DFT code, r²SCAN single point with Bader charges (8 atoms, 1,024 k-points): 24 s on 4 vCPUs (AMD EPYC)."]}}